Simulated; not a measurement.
{"material": "amorphous SiO₂/largely crystalline HfO₂ with an oxide layer of 75% P and 25% In", "family": "dipole layers between amorphous silica and largely crystalline hafnia", "design": {"dopant": "P", "codopant": "In", "share": 25}, "added_cations_1e14_per_cm2": {"In": 1.81, "P": 5.44}, "method": "Learned potentials made this structure. NEP89 quenched the two films, and PET-MAD relaxed them, and then, with every mass set to 25 u, melted the middle of the stack at 5000 K, held it at 3200 K for 4.5 ps, cooled it to 1400 K in 9 ps and then to 100 K, and relaxed it. r²SCAN at 500 eV (PAW, Γ point, dipole correction) then relaxed it for up to 12 steps, towards 0.12 eV/Å. Atoms tagged 0 stayed where the potentials put them, and those tagged 2 moved as one body. The undoped stacks' and crystalline oxides' values were calculated beforehand in the DFT code, with the same PAW files. A threshold shift is the vacuum step of a blank, which is the same stack with a layer of HfO₂, less this stack's. In trials with P alone, no chain of bonds joined the silica to the hafnia in 3 of 16 cells. The shift of such a cell is that of two separate faces with the oxide between them, and not of a bonded gate stack.", "check_against_measurements": "This method missed its check: for six elements, differences between mean shifts were 0.32 V off, where 0.25 was allowed and predicting no change gives 0.44. That supports a large change's direction, and not its size. The other quantities are unchecked. No measured shift was compared for In. No measured shift was compared for P.", "limits": "There is no silicon channel, gate metal or fixed charge, and the layer was put at the interface by hand. The potentials have no explicit long-range electrostatics. PET-MAD's energies favour large dipoles more than r²SCAN's do, so it probably exaggerates differences between layers. The slab's free faces can set its gap. The melt's height is fixed by an assumed volume for each oxide, which the added thickness mostly repeats.", "note": "This is one small glass. Its step scatters from glass to glass by 0.6 to 1.2 V, depending on the layer, so only the mean of many is a prediction. A state's shares are as the DFT code divides it among the atoms, and another division would give other shares.", "zero_of_the_shifts": "The blank only adds HfO₂ to HfO₂, which should shift nothing, yet its vacuum step lies 0.26 ± 0.05 V from that of the stack with no layer, for an unknown cause. So the zero of these shifts is unsure by about that much, and those from the blank were mostly more negative than the measured ones.", "threshold_shift_of_all_cells_V": {"mean": -0.354, "standard_error": 0.098, "cells": 124, "mean_from_the_stack_with_no_layer": -0.081}, "r2SCAN": {"vacuum_step_hafnia_less_silica_eV": -2.514, "slab_gap_eV": 3.396, "highest_filled_state_shares": {"Si": 0.0, "O": 0.94, "Hf": 0.01, "In": 0.0, "P": 0.05}, "lowest_empty_state_shares": {"Si": 0.0, "O": 0.45, "Hf": 0.37, "In": 0.17, "P": 0.01}, "threshold_shift_V": 0.492, "largest_force_left_eV_per_angstrom": 0.091, "dopants": {"In": {"effective_coordination_number": 5.55, "oxygen_bond_angstrom": 2.155, "share_of_its_oxygens_on_Si": 0.0, "share_of_its_oxygens_on_Hf": 0.8}, "P": {"effective_coordination_number": 3.73, "oxygen_bond_angstrom": 1.529, "share_of_its_oxygens_on_Si": 0.05, "share_of_its_oxygens_on_Hf": 0.73}}, "Si_O_Si_bridges": 45, "oxygens_on_one_Si": 6, "O_O_bonds": 0}, "structure_from_the_learned_potentials": {"cell_angstrom": [10.5, 10.5, 30.0], "elements": "Si O O Si O O Si O O O O O O O O O O O Si Si O Si O O O O Si Si O O Si O O Si Si O Si O Si Si O O O O Si Si O O O O O O O Si Si O O O Si Si Si O O Si O O O Si O O O Si O Hf Hf O Hf O O O Hf O O Hf O O O O O O Hf Hf Hf O O O O Hf O Hf Hf O O Hf Hf O O Hf O Hf Hf O Hf O Hf O Hf O O O O O Hf O O Hf O O O Hf O O O O O O O O O O O Hf O Hf O O O In O P O O O O O P O P O O P O O O P O O In P O", "tags": "11011001011100100110111101100100010001010000011110010010001101101000101011122212211221222112121122221112122112222112111122112212112121122122111211111111111111111111111111", "positions_angstrom": [[3.862, 9.854, 11.511], [3.423, 6.646, 9.858], [6.627, 9.704, 5.441], [9.159, 1.706, 11.766], [9.468, 6.203, 11.544], [6.718, 4.893, 7.635], [4.509, 2.993, 8.348], [5.878, 2.943, 9.21], [7.6, 8.615, 7.733], [0.007, 0.888, 12.277], [7.057, 5.669, 12.412], [6.757, 9.364, 10.335], [5.556, 5.339, 5.298], [1.045, 4.351, 5.958], [3.989, 9.81, 9.895], [8.348, 3.036, 8.298], [1.243, 9.675, 5.572], [7.695, 4.539, 10.223], [2.511, 7.368, 10.984], [0.204, 8.68, 6.348], [3.494, 8.31, 11.875], [6.802, 10.065, 11.82], [2.597, 0.234, 11.99], [1.314, 8.133, 10.224], [4.457, 6.346, 7.417], [7.86, 0.77, 11.582], [7.028, 5.401, 14.017], [7.862, 9.688, 6.518], [9.864, 2.401, 6.261], [0.619, 4.689, 10.318], [4.021, 10.445, 8.457], [7.293, 3.114, 5.85], [2.915, 6.08, 5.324], [0.574, 3.144, 9.889], [3.371, 5.82, 8.48], [4.822, 3.277, 6.768], [7.117, 3.914, 8.878], [9.249, 8.944, 9.924], [1.555, 5.878, 6.214], [7.947, 5.888, 11.067], [3.652, 4.265, 8.897], [3.831, 10.454, 5.337], [1.917, 5.953, 7.795], [3.85, 1.557, 8.547], [6.113, 4.17, 6.296], [1.309, 0.88, 11.287], [7.511, 6.996, 9.959], [1.707, 6.393, 11.976], [5.234, 10.457, 12.087], [1.891, 1.73, 6.19], [5.171, 9.845, 7.476], [1.713, 2.35, 10.739], [8.015, 0.734, 7.006], [0.844, 2.901, 6.694], [0.41, 5.448, 11.741], [9.223, 9.119, 5.84], [2.683, 10.059, 7.622], [0.941, 3.118, 8.308], [0.299, 9.144, 9.527], [7.77, 8.497, 9.407], [2.395, 0.167, 6.135], [6.438, 6.771, 14.631], [7.17, 9.235, 13.179], [8.362, 2.306, 6.827], [0.828, 0.102, 9.938], [4.749, 7.971, 5.418], [0.517, 7.113, 5.956], [4.431, 6.442, 5.803], [0.375, 4.512, 13.021], [0.293, 8.938, 7.955], [9.678, 2.441, 10.399], [5.069, 9.499, 5.877], [7.454, 3.832, 20.338], [6.162, 2.209, 20.586], [9.025, 3.971, 19.079], [3.715, 9.185, 22.883], [4.832, 7.436, 23.172], [6.197, 0.434, 24.644], [5.457, 7.445, 20.76], [3.713, 5.69, 22.884], [4.83, 0.435, 23.169], [2.793, 6.842, 20.951], [4.733, 2.278, 19.048], [7.496, 9.179, 24.273], [3.715, 2.187, 22.882], [1.945, 6.661, 18.665], [8.965, 5.682, 22.884], [6.241, 2.179, 22.686], [8.64, 0.429, 24.695], [8.897, 2.202, 15.643], [9.75, 3.588, 14.332], [2.247, 9.184, 24.277], [1.17, 5.772, 20.582], [3.391, 3.937, 24.696], [3.897, 7.91, 17.23], [2.169, 3.926, 19.909], [8.64, 3.928, 24.693], [4.829, 3.938, 23.17], [8.644, 7.431, 24.701], [7.492, 2.179, 24.27], [3.771, 0.426, 19.246], [6.026, 4.184, 14.483], [0.057, 7.495, 21.021], [2.244, 2.186, 24.272], [0.991, 9.267, 20.506], [0.948, 3.936, 24.646], [8.966, 9.179, 22.883], [0.615, 6.173, 17.354], [1.136, 2.977, 15.165], [10.084, 7.431, 23.175], [10.08, 3.931, 23.17], [0.995, 9.174, 22.692], [7.495, 5.68, 24.273], [9.978, 2.236, 19.101], [3.761, 7.395, 19.336], [3.396, 7.438, 24.703], [0.876, 2.333, 20.572], [10.328, 0.433, 21.076], [7.605, 6.112, 19.008], [5.0, 0.428, 20.969], [6.243, 9.177, 22.688], [6.203, 7.431, 24.646], [3.63, 3.868, 18.341], [2.222, 0.977, 20.231], [6.198, 3.934, 24.644], [2.244, 5.686, 24.276], [10.289, 5.477, 19.059], [0.991, 2.179, 22.688], [5.049, 3.922, 21.111], [7.002, 8.532, 15.035], [6.242, 5.681, 22.688], [5.268, 9.384, 18.606], [0.992, 5.68, 22.69], [10.234, 4.017, 21.066], [8.486, 5.08, 14.638], [3.39, 0.437, 24.694], [8.964, 2.178, 22.88], [6.402, 2.081, 15.855], [0.953, 7.43, 24.651], [0.949, 0.436, 24.645], [7.469, 0.71, 20.195], [6.143, 5.493, 20.487], [4.684, 5.496, 19.044], [10.08, 0.43, 23.17], [0.171, 9.53, 18.777], [7.063, 7.767, 17.108], [7.85, 0.677, 17.302], [6.497, 9.334, 20.529], [3.602, 10.47, 17.259], [4.562, 9.272, 17.145], [9.082, 8.696, 15.189], [9.389, 7.277, 17.593], [7.758, 3.192, 17.661], [4.224, 2.414, 14.654], [0.752, 7.519, 15.725], [7.771, 2.045, 16.624], [8.036, 8.568, 19.303], [8.008, 7.429, 18.233], [2.897, 9.152, 19.785], [8.755, 2.757, 12.899], [1.367, 3.493, 16.55], [5.451, 9.466, 15.924], [2.063, 2.564, 17.544], [4.84, 3.829, 16.701], [5.25, 3.144, 15.373], [10.456, 4.154, 16.938], [0.673, 10.11, 15.715], [9.096, 0.249, 18.96], [0.018, 8.827, 15.579], [2.238, 4.811, 16.757]]}, "structure_after_r2SCAN": {"cell_angstrom": [10.5, 10.5, 30.0], "elements": "Si O O Si O O Si O O O O O O O O O O O Si Si O Si O O O O Si Si O O Si O O Si Si O Si O Si Si O O O O Si Si O O O O O O O Si Si O O O Si Si Si O O Si O O O Si O O O Si O Hf Hf O Hf O O O Hf O O Hf O O O O O O Hf Hf Hf O O O O Hf O Hf Hf O O Hf Hf O O Hf O Hf Hf O Hf O Hf O Hf O O O O O Hf O O Hf O O O Hf O O O O O O O O O O O Hf O Hf O O O In O P O O O O O P O P O O P O O O P O O In P O", "tags": "11011001011100100110111101100100010001010000011110010010001101101000101011122212211221222112121122221112122112222112111122112212112121122122111211111111111111111111111111", "positions_angstrom": [[3.875, 9.901, 11.493], [3.426, 6.668, 9.854], [6.627, 9.704, 5.441], [9.182, 1.829, 11.755], [9.518, 6.238, 11.433], [6.718, 4.893, 7.635], [4.509, 2.993, 8.348], [5.877, 2.948, 9.215], [7.6, 8.615, 7.733], [-0.006, 0.931, 12.213], [7.086, 5.965, 12.332], [6.781, 9.49, 10.25], [5.556, 5.339, 5.298], [1.045, 4.351, 5.958], [3.987, 9.803, 9.889], [8.348, 3.036, 8.298], [1.243, 9.675, 5.572], [7.667, 4.598, 10.217], [2.552, 7.432, 10.976], [0.204, 8.68, 6.348], [3.547, 8.356, 11.884], [6.821, 10.261, 11.683], [2.584, 0.251, 11.966], [1.357, 8.23, 10.24], [4.457, 6.346, 7.417], [7.837, 0.995, 11.434], [7.115, 5.773, 13.931], [7.862, 9.688, 6.518], [9.864, 2.401, 6.261], [0.776, 4.785, 10.259], [4.021, 10.445, 8.457], [7.293, 3.114, 5.85], [2.915, 6.08, 5.324], [0.648, 3.228, 9.887], [3.371, 5.82, 8.48], [4.822, 3.277, 6.768], [7.117, 3.914, 8.878], [9.27, 9.018, 9.93], [1.555, 5.878, 6.214], [7.98, 5.981, 10.98], [3.652, 4.265, 8.897], [3.831, 10.454, 5.337], [1.917, 5.953, 7.795], [3.85, 1.557, 8.547], [6.113, 4.17, 6.296], [1.316, 0.925, 11.245], [7.533, 7.077, 9.892], [1.726, 6.492, 11.988], [5.244, 10.573, 12.018], [1.891, 1.73, 6.19], [5.171, 9.845, 7.476], [1.753, 2.399, 10.747], [8.015, 0.734, 7.006], [0.844, 2.901, 6.694], [0.47, 5.525, 11.666], [9.223, 9.119, 5.84], [2.683, 10.059, 7.622], [0.941, 3.118, 8.308], [0.321, 9.202, 9.513], [7.801, 8.576, 9.375], [2.395, 0.167, 6.135], [6.644, 7.163, 14.601], [7.287, 9.48, 13.031], [8.362, 2.306, 6.827], [0.839, 0.18, 9.881], [4.749, 7.971, 5.418], [0.517, 7.113, 5.956], [4.431, 6.442, 5.803], [0.408, 4.562, 12.929], [0.293, 8.938, 7.955], [9.724, 2.645, 10.455], [5.069, 9.499, 5.877], [7.514, 4.589, 20.261], [6.19, 2.98, 20.308], [9.059, 4.706, 18.976], [3.741, 9.961, 22.617], [4.858, 8.213, 22.906], [6.223, 1.21, 24.378], [5.463, 8.218, 20.533], [3.739, 6.466, 22.618], [4.856, 1.212, 22.903], [2.71, 7.849, 20.657], [4.707, 3.091, 18.833], [7.522, 9.955, 24.007], [3.741, 2.964, 22.616], [2.241, 7.039, 18.323], [8.991, 6.459, 22.618], [6.267, 2.956, 22.42], [8.666, 1.206, 24.429], [8.824, 2.678, 15.785], [9.77, 3.797, 14.305], [2.273, 9.96, 24.011], [1.234, 6.543, 20.341], [3.417, 4.714, 24.43], [3.964, 8.666, 16.952], [2.271, 4.687, 19.851], [8.666, 4.704, 24.428], [4.856, 4.715, 22.904], [8.67, 8.208, 24.435], [7.518, 2.955, 24.004], [3.78, 1.225, 18.924], [6.031, 4.624, 14.352], [0.052, 8.224, 20.75], [2.27, 2.962, 24.006], [1.113, 9.982, 20.261], [0.974, 4.712, 24.38], [8.992, 9.955, 22.617], [0.754, 6.723, 17.073], [1.133, 3.185, 15.198], [10.11, 8.207, 22.909], [10.106, 4.707, 22.904], [1.021, 9.951, 22.427], [7.521, 6.456, 24.007], [10.026, 2.978, 18.909], [3.848, 8.185, 19.046], [3.422, 8.214, 24.437], [0.997, 3.076, 20.305], [10.383, 1.166, 20.833], [7.809, 6.785, 18.897], [5.004, 1.189, 20.665], [6.269, 9.954, 22.423], [6.229, 8.208, 24.38], [3.649, 4.759, 18.172], [2.301, 1.639, 20.116], [6.224, 4.71, 24.378], [2.27, 6.463, 24.01], [10.451, 6.114, 18.788], [1.017, 2.956, 22.422], [5.088, 4.707, 20.859], [7.144, 8.965, 14.92], [6.268, 6.458, 22.422], [5.308, 10.104, 18.375], [1.018, 6.456, 22.424], [10.26, 4.757, 20.816], [8.561, 5.354, 14.51], [3.416, 1.214, 24.428], [8.99, 2.955, 22.614], [6.302, 2.671, 15.904], [0.979, 8.207, 24.385], [0.975, 1.212, 24.379], [7.528, 1.464, 20.139], [6.231, 6.262, 20.286], [4.817, 6.294, 18.839], [10.106, 1.206, 22.905], [0.238, 10.284, 18.576], [7.216, 8.375, 17.005], [7.661, 1.247, 17.409], [6.524, 10.104, 20.269], [3.786, 11.245, 16.914], [4.679, 10.007, 16.869], [9.18, 9.356, 15.091], [9.583, 7.971, 17.481], [7.65, 3.757, 17.736], [4.077, 3.08, 14.789], [0.848, 8.158, 15.55], [7.645, 2.596, 16.704], [8.144, 9.257, 19.175], [8.2, 8.117, 18.116], [2.878, 9.923, 19.254], [8.794, 2.773, 12.994], [1.401, 3.954, 16.445], [5.643, 10.078, 15.695], [2.058, 3.202, 17.618], [4.943, 4.642, 16.613], [5.214, 3.772, 15.364], [10.519, 4.752, 16.682], [0.812, 10.751, 15.504], [9.157, 0.977, 18.901], [0.127, 9.482, 15.435], [2.306, 5.262, 16.45]]}, "run_times": ["melt and quench of 2 cells with the learned potential PET-MAD, 64 runs (170 atoms): 2,141 to 4,055 s each on 4 vCPUs (AMD EPYC, Intel Xeon).", "r²SCAN relaxation, 128 runs (170 atoms): 120 to 1,456 s each on 16 vCPUs (AMD EPYC, Intel Xeon).", "HSE06 single point, 4 runs (170 atoms): 403 to 1,291 s each on 16 vCPUs (AMD EPYC, Intel Xeon)."]}